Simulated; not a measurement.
{"formula": "KVF6", "space_group": "R-3", "property": "refractive index and optical absorption", "method": {"name": "r²SCAN by independent particles, moved to HSE06's gap, without excitons, local fields, phonons or spin–orbit coupling", "program": "dft", "known_error": "In our tests on 54 crystals with direct gaps over 1.2 eV, it missed the refractive index measured below the gap by 3% on average, while Abbe numbers were about a quarter too high, and absorption near the edge was often only half the measured."}, "notes": ["The onsets share the error of HSE06's gap. We have no test on such crystals, and in our tests on other compounds of early transition metals HSE06 was usually wider than the measured gap, mostly an edge of absorption, by 0.4 to 1.0 eV.", "The remaining notes are on the crystal's structure and ground state.", "The gap of a halide in r²SCAN is typically 25 to 35% too narrow, by our tests."], "structure": {"cell": {"a": 7.319, "c": 7.202}, "sites": [["K", "3a", 0, 0, 0], ["V", "3b", 0, 0, 0.5], ["F", "18f", 0.0702, 0.2228, 0.6449]], "relaxed_in": "r²SCAN", "starting_structure": "a calculated one from the Open Quantum Materials Database"}, "values": {"refractive_index_at_long_wavelengths": 1.67, "electronic_permittivity": 2.78, "refractive_index_at_589_nm": 1.7, "refractive_index_at_589_nm_by_polarisation": {"across c": 1.7, "along c": 1.71}, "birefringence_at_long_wavelengths": 0.011, "birefringence_at_589_nm": 0.01, "abbe_number": 25, "onset_of_direct_absorption_at_1_per_μm_eV": 5.11, "onset_above_band_gap_eV": 0.1, "onset_of_direct_absorption_at_10_per_μm_eV": 5.33, "direct_absorption_at_589_nm_per_μm": 0, "efficiency_of_an_ideal_solar_cell_0.5_μm_thick_by_direct_absorption_percent": 0.0}, "ground_state": {"method": "r²SCAN", "program": "dft", "energy_above_hull_meV_per_atom": 0, "magnetic_order": "none"}, "notes_on_the_results": {"notes": ["Every transition is moved up by 1.48 eV, which makes the least direct gap 5.07 eV, as in HSE06. The band gap in HSE06 is 5.01 eV, and without phonons nothing is absorbed between the two.", "The transition across r²SCAN's least direct gap, at Γ, is forbidden or nearly so: its Kane energy 2|p|²/m is under 0.01 eV. The first transition at that point whose mean Kane energy is 1 eV or more lies 0.34 eV higher.", "The polarisations' onsets lie close together: their spread, from where one reaches 1 per μm to where all do, is 0.05 eV.", "Up to 12 eV, the mean ε₂, smoothed by 0.1 eV, has peaks of 8.3 at 5.9 eV, 2.2 at 7.2 eV, 4.8 at 9.0 eV and 5.7 at 10.2 eV."]}, "run_times": {"this_property": ["HSE06 single point with band energies (8 atoms, 54 k-points, bands at 3 k-points): 15 s on 16 vCPUs (Intel Xeon).", "r²SCAN single point with independent-particle optics (8 atoms, 160 k-points, 62 bands, k·p interpolation between the k-points): 28 s on 4 vCPUs (Intel Xeon).", "r²SCAN single point with independent-particle optics (8 atoms, 160 k-points, 1 k-point for the optics, 20 empty bands): 9 s on 4 vCPUs (Intel Xeon).", "Together these used 6.5 vCPU-minutes."]}}